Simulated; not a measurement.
{"formula": "Sr4O(SeO3)Se2", "space_group": "Pm", "property": "Pockels effect", "method": {"name": "r²SCAN perturbation theory for χ⁽²⁾, the Raman tensors, the Born charges and the vibrations at Γ, in a clamped cell at 0 K and at low optical frequency", "program": "The DFT code, with our own scripts for combining those by Veithen, Gonze and Ghosez's formula", "known_error": "In our tests on ten bulk crystals with gaps over 1.5 eV in r²SCAN, a main entry was typically 16% from the measured one and 0.6 to 1.3 times it, but three or four times off against films of AlN and GaN, and other entries were rougher."}, "notes": ["r is in Voigt's notation, with x along a, y along b and z normal to both. Symmetry gives the entries that aren't listed, and all change sign in the inverted crystal.", "Each largest value is over all polarisations of the light and directions of the field. The field's sense, which isn't given, is the one that makes r positive, and its parts' signs follow that.", "A field E changes the refractive index n by −n³rE/2.", "The electrons' and the ions' parts are given for the six largest entries only.", "The remaining notes are on the crystal's structure and ground state.", "The gap in r²SCAN is typically 20 to 30% too narrow, by our tests."], "structure": {"cell": {"a": 4.202, "b": 9.215, "c": 6.625, "beta": 108.35}, "sites": [["Sr", "1a", 0, 0, 0], ["Sr", "1b", 0.0506, 0.5, 0.0975], ["Sr", "2c", 0.7482, 0.2758, 0.4988], ["O", "1a", 0.8819, 0, 0.5886], ["O", "1b", 0.6701, 0.5, 0.332], ["O", "2c", 0.1809, 0.1422, 0.3557], ["Se", "1a", 0.2561, 0, 0.5379], ["Se", "2c", 0.4516, 0.2586, 0.8931]], "relaxed_in": "r²SCAN", "starting_structure": "a calculated one from the Alexandria database"}, "values": {"largest_r_pm_per_V": 2.9, "largest_n3r_pm_per_V": 24.8, "largest_n3r_over_the_permittivity_along_the_field_pm_per_V": 2.14, "of_the_largest_r": {"light_polarised": "at θ = 47° from z and φ = 84° from x", "field": "at θ = 71° from z and φ = 90° from x", "electrons_part_pm_per_V": 1.72, "ions_part_pm_per_V": 1.18, "clamped_permittivity_along_the_field": 11.6, "vibrations_that_give_most": [{"frequency_cm-1": 112, "part_pm_per_V": 0.74, "kinetic_energy": "58% on Sr and 40% on Se"}, {"frequency_cm-1": 78, "part_pm_per_V": -0.71, "kinetic_energy": "65% on Sr and 28% on Se"}]}, "r_pm_per_V": {"r42": -2.72, "r11": -1.97, "r23": -1.36, "r13": 0.56, "r33": -0.47, "r51": -0.4, "r62": -0.31, "r53": -0.12, "r31": 0.06, "r21": 0.04}, "electrons_parts_pm_per_V": {"r42": -1.45, "r11": -0.14, "r23": -1.36, "r13": 0.1, "r33": -0.72, "r51": 0.11}, "ions_parts_pm_per_V": {"r42": -1.27, "r11": -1.83, "r23": 0.0, "r13": 0.46, "r33": 0.25, "r51": -0.5}, "refractive_indices_for_light_polarised": {"at θ = 19° from z and φ = 0° from x": 2.009, "at θ = 71° from z and φ = 180° from x": 2.049, "along b": 2.076}}, "ground_state": {"method": "r²SCAN", "program": "dft", "energy_above_hull_meV_per_atom": 116, "magnetic_order": "none"}, "notes_on_the_results": {"notes": ["The electrons' response keeps r²SCAN's own gap, which is about 2.9 eV on its k-mesh, though a mesh can miss the band edges. The cell is clamped, as above its acoustic resonances, so the part that a piezoelectric strain adds is left out.", "The product n³r is largest for about the same light and field as r.", "The ratio of n³r to the clamped permittivity along the field is largest for about the same light and field as r."]}, "run_times": {"this_property": ["r²SCAN DFPT Raman tensors and χ⁽²⁾ with their ground state (11 atoms, 72 k-points, further k-points of its own for the field's response): 2.5 min on 16 vCPUs (Intel Xeon).", "r²SCAN DFPT Γ-point phonons, permittivity and Born charges with their ground state (11 atoms, 60 k-points, further k-points of its own for the field's response): 40 s on 16 vCPUs (AMD EPYC).", "Together these used 51 vCPU-minutes."]}}